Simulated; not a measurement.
{"formula": "La8SiBi5", "space_group": "I-4", "property": "Bader charges", "method": {"name": "r²SCAN+rVV10, with Bader's analysis of the density", "program": "our DFT code", "known_error": "In our tests on over 100 crystals, our DFT code's and VASP's mean charges of an element differed by 0.01 e in the median, and by about 0.3 e at most, in perchlorates, where our DFT code's match a calculation with all the electrons."}, "notes": ["A Bader charge is not an oxidation state: in a salt it's usually smaller, and in an alloy it also counts how the atoms share the space.", "Our own script averages the atoms' charges, and gives any maximum of the density on a bond between two like atoms of a non-metal or metalloid to those atoms.", "Electrons between the atoms, as in an electride, count as an atom's unless the density has a maximum there.", "The values leave out spin–orbit coupling."], "caution": "The crystal's structure or ground state is in some doubt; see the notes after the results.", "values": {"mean_charges_e": {"La": 1.29, "Si": -2.03, "Bi": -1.66}, "mean_basin_volumes_Å3": {"La": 26.3, "Si": 36.6, "Bi": 43.7}}, "structure": {"cell": {"a": 9.733, "c": 9.829}, "sites": [["La", "8g", 0.0685, 0.1765, 0.2975], ["La", "8g", 0.0709, 0.3014, 0.9498], ["Si", "2a", 0, 0, 0], ["Bi", "2c", 0, 0.5, 0.25], ["Bi", "8g", 0.1185, 0.2534, 0.6224]], "relaxed_in": "r²SCAN+rVV10", "starting_structure": "a calculated one from the Alexandria database"}, "ground_state": {"method": "r²SCAN+rVV10", "program": "our DFT code", "energy_above_hull_meV_per_atom": 29, "magnetic_order": "ferromagnetic"}, "notes_on_the_results": {"notes": ["The remaining notes are on the crystal's structure and ground state.", "DFT often gives a metal weak moments that the real one lacks, so this one's may not be real."]}, "run_times": {"this_property": ["Our DFT code, r²SCAN+rVV10 single point with Bader charges (14 atoms, 192 k-points, spin-polarised): 1.9 min on 16 vCPUs (AMD EPYC)."]}}